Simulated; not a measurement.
{"formula": "NiMn2O6", "space_group": "P-31m", "property": "relaxed structure and formation energy", "method": {"name": "r²SCAN", "program": "dft", "known_error": "On oxides and halides in our tests, it missed measured formation enthalpies by 0.07 eV per atom and volumes by 1% on average. Its competing phases and elements may have used any of our builds. Put on one zero, their energies agreed within 0.13 meV per atom in nine of ten, but about one magnetic run in fifty ended in another state."}, "notes": ["A learned potential took the relaxation's first steps, and DFT finished it. No distortion of lower symmetry was looked for, except any that an order of spins or orbitals brings, so the crystal may be unstable against one.", "The hull is built from a list of measured and predicted phases of these elements, in the same method. Most of those were relaxed by a learned potential and then loosely by DFT, which in a few left the potential's cell as it was.", "In our tests the cohesive energies of 22 transition metals missed by 0.4 eV per atom on average, and a compound carries its elements' errors in proportion.", "The states at the Fermi level are averaged over about 0.1 eV.", "Without a U, r²SCAN can turn an insulating oxide or halide with moments into a metal.", "r²SCAN can give a metal moments that are too large, or that the real one lacks, and can choose the wrong order."], "caution": "Some of these results are doubtful; see the notes after them.", "structure": {"cell": {"a": 4.808, "c": 4.134}, "sites": [["Ni", "1a", 0, 0, 0], ["Mn", "2d", "1/3", "2/3", 0.5], ["O", "6k", 0.3502, 0, 0.2566]], "relaxed_in": "r²SCAN", "before_relaxation": {"source": "a calculated one from the Open Quantum Materials Database", "space_group": "P-31m", "cell": {"a": 4.879, "c": 4.188}, "sites": [["Ni", "1a", 0, 0, 0], ["Mn", "2d", "1/3", "2/3", 0.5], ["O", "6k", 0.3505, 0, 0.255]]}}, "values": {"formation_energy_eV_per_atom": -1.531, "energy_above_hull_meV_per_atom": 111, "cohesive_energy_eV_per_atom": 4.66, "band_gap_eV": 0.0, "states_at_fermi_level_per_eV_per_atom": 0.51, "unenhanced_sommerfeld_coefficient_mJ_per_K2_per_mol_of_atoms": 1.21, "density_g_per_cm3": 5.31, "volume_Å3_per_atom": 9.2, "magnetic_order": "ferrimagnetic", "kind_of_order_is_decided_in_this_method": true, "net_moment_μB_per_formula_unit": 2.0, "dimensions_of_bonding": 3, "is_polar": false, "nearest_neighbours_Å": {"Mn–O": 1.86, "Ni–O": 1.99}, "neighbours": {"Ni": "6 O at 1.99 Å [NiO₆ octahedron, angles 86 to 94°]", "Mn": "6 O at 1.86 Å [MnO₆ octahedron, angles 83 to 93°]", "O": "2 Mn at 1.86 Å and 1 Ni at 1.99 Å"}, "shortest_distances_of_other_pairs_Å": {"Mn–Mn": 2.78, "Ni–Mn": 3.46}, "lowest_mixture_of_other_formulas": [{"formula": "NiMnO3", "space_group": "R-3", "share_of_atoms": 0.556, "formation_energy_eV_per_atom": -1.746, "structure_is_from": "the Materials Project"}, {"formula": "MnO2", "space_group": "P4_2/mnm", "share_of_atoms": 0.333, "formation_energy_eV_per_atom": -2.008, "structure_is_from": "the Materials Project"}, {"formula": "O2", "space_group": "C2/m", "share_of_atoms": 0.111, "formation_energy_eV_per_atom": -0.028, "structure_is_from": "the Materials Project"}], "energy_above_that_mixture_meV_per_atom": 111}, "notes_on_the_results": {"notes": ["Through its 6 O, Ni shares corners with 12 Mn. Through its 6 O, Mn shares edges with 3 Mn, and corners with 6 Ni.", "The formation energy is relative to ferromagnetic fcc Ni, antiferromagnetic δ-Mn (lower in r²SCAN than its usual form) and O₂ molecules.", "Another structure of this formula, one from the Materials Project in space group Cmce, lies 40 meV per atom below the crystal. That structure has a formation energy of −1.571 eV per atom and 10.9 Å³ per atom, and is listed with 18 atoms in its primitive cell. On its own mesh of k-points, that structure's gap is 1.8 eV in r²SCAN (a full calculation may find another magnetic order, and a gap that differs by about 1 eV).", "The Ni and Mn ions lie on a symmetry axis and, by a rough count from the net moment, may have their d level partly filled, and no run started from a Jahn–Teller distortion that alternates from ion to ion. So r²SCAN could have missed a gap that needs such a distortion, or an order of the orbitals or charges."]}, "run_times": {"relaxation_and_ground_state": ["The learned potential PET-OMat, first guess at the structure, which DFT may not use (9 atoms): 11 s on 4 vCPUs (AMD EPYC).", "r²SCAN single point, 13 runs: from 9 s (9 atoms, 392 k-points, light settings) to 29 s (18 atoms, 196 k-points, spin-polarised, light settings) on 4 vCPUs (Intel Xeon), summing to 3.4 min.", "r²SCAN single point, 11 runs (spin-polarised): from 9 s (18 atoms, 196 k-points, light settings) to 55 s (18 atoms, 192 k-points, light settings) on 16 vCPUs (Intel Xeon), summing to 3.8 min.", "r²SCAN relaxation, 3 runs (9 atoms, 576 k-points, spin-polarised, 6 steps): 7 to 13 s each on 16 vCPUs (Intel Xeon), summing to 33 s.", "r²SCAN single point with band energies, 2 runs (9 atoms, 1,200 k-points, spin-polarised): 10 s (bands at 328 k-points) and 11 s (bands at 6 k-points) on 16 vCPUs (Intel Xeon).", "Together these used 89 vCPU-minutes."]}}